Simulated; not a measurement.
{"formula": "ZnSiTeO6", "space_group": "P-31c", "property": "phonon spectrum", "method": {"name": "harmonic phonons by finite displacements in r²SCAN", "program": "The DFT code for the forces and phonopy 4.13 for the interpolation, with our own scripts for the force constants and sums", "known_error": "In our tests of r²SCAN on insulators without moments, the highest optical frequency at Γ, without any longitudinal shift, was typically 1.3% from the measured one (91 crystals) and the entropy at 298 K 1.2% (62), with nine in ten within about 6 and 4%, but one soft polar mode was 30% too low."}, "notes": ["The force constants are from frozen waves at 4 distinct wavevectors, on a superlattice that is at least 9 Å across.", "The LO–TO splitting is from Born charges and ε∞ found by perturbation theory with r²SCAN.", "On a superlattice under 10 Å across the displacements may be off by 5% or more, since it has few of the long waves on which they rest.", "The sums over the modes are given whether or not the crystal survives to each temperature, and leave out anharmonicity and thermal expansion.", "An instability between the calculated wavevectors could be missed, as could a weak one to a uniform strain.", "The Debye temperature is that of a Debye spectrum with the same mean frequency, and can lie far from the usual one, which rests on the sound waves.", "The dispersion's lines are in the reciprocal axes of the conventional cell, and run from Γ up to the wave that doubles the primitive cell. A point with * is interpolated, which is least sure for the lowest branches, and can make a real mode imaginary. At ζ = 0 the longitudinal modes have their shift for that direction. On a superlattice under 10 Å across, a low mode with * can be off by half or more, as one was in our test of HfVGe.", "The values leave out spin–orbit coupling.", "The remaining notes are on the crystal's structure and ground state.", "The gap in r²SCAN is typically 20 to 30% too narrow, by our tests."], "values": {"has_imaginary_modes": false, "highest_frequency_cm-1": 824, "optical_frequencies_at_gamma_cm-1": [76, 76, 130, 130, 148, 148, 148, 149, 202, 224, 244, 275, 275, 320, 320, 364, 378, 378, 388, 399, 399, 424, 450, 472, 472, 478, 478, 520, 520, 524, 524, 596, 596, 609, 609, 634, 637, 637, 637, 654, 654, 695, 698, 705, 728, 735, 736, 736, 751, 751, 824], "frequencies_at_zone_boundary_cm-1": {"A": [50, 50, 50, 50, 102, 102, 141, 141, 141, 141, 203, 203, 246, 246, 295, 295, 295, 295, 375, 375, 390, 390, 390, 390, 440, 440, 476, 476, 476, 476, 523, 523, 523, 523, 601, 601, 601, 601, 644, 644, 645, 645, 645, 645, 702, 702, 731, 731, 744, 744, 744, 744, 821, 821], "M": [94, 119, 123, 126, 129, 133, 139, 144, 146, 171, 207, 222, 242, 255, 281, 302, 305, 318, 339, 361, 365, 371, 375, 390, 398, 402, 467, 491, 492, 511, 518, 526, 531, 539, 580, 606, 624, 627, 645, 646, 654, 680, 689, 696, 698, 717, 719, 720, 738, 744, 746, 768, 769, 795], "L": [108, 108, 123, 123, 131, 131, 141, 141, 162, 162, 209, 209, 248, 248, 286, 286, 320, 320, 350, 350, 365, 365, 385, 385, 399, 399, 470, 470, 509, 509, 522, 522, 534, 534, 598, 598, 627, 627, 645, 645, 668, 668, 680, 680, 715, 715, 720, 720, 740, 740, 758, 758, 782, 782]}, "dispersion_cm-1": {"(ζ, 0, 0)": {"ζ = 0": [0, 0, 0, 76, 76, 130, 130, 148, 149, 149, 171, 202, 224, 244, 275, 278, 320, 320, 364, 378, 388, 399, 399, 420, 424, 450, 472, 472, 478, 483, 520, 520, 524, 524, 596, 609, 609, 634, 637, 637, 637, 653, 654, 695, 698, 705, 728, 735, 736, 736, 743, 751, 819, 824], "ζ = 1/4*": [63, 82, 106, 114, 132, 136, 143, 143, 146, 162, 172, 193, 217, 234, 280, 288, 313, 323, 346, 369, 381, 383, 395, 407, 426, 439, 465, 477, 479, 486, 524, 524, 535, 535, 589, 593, 626, 629, 639, 646, 646, 666, 670, 691, 708, 712, 726, 732, 740, 741, 742, 746, 792, 810], "ζ = 1/2": [94, 119, 123, 126, 129, 133, 139, 144, 146, 171, 207, 222, 242, 255, 281, 302, 305, 318, 339, 361, 365, 371, 375, 390, 398, 402, 467, 491, 492, 511, 518, 526, 531, 539, 580, 606, 624, 627, 645, 646, 654, 680, 689, 696, 698, 717, 719, 720, 738, 744, 746, 768, 769, 795]}, "(ζ, ζ, 0)": {"ζ = 0": [0, 0, 0, 76, 76, 130, 130, 148, 149, 149, 171, 202, 224, 244, 275, 278, 320, 320, 364, 378, 388, 399, 399, 420, 424, 450, 472, 472, 478, 483, 520, 520, 524, 524, 596, 609, 609, 634, 637, 637, 637, 653, 654, 695, 698, 705, 728, 735, 736, 736, 743, 751, 819, 824], "ζ = 1/3*": [110, 110, 128, 128, 130, 136, 155, 155, 172, 183, 213, 213, 245, 245, 272, 285, 285, 298, 345, 345, 367, 367, 390, 390, 421, 430, 475, 477, 477, 488, 527, 528, 535, 535, 594, 594, 612, 620, 645, 645, 672, 672, 696, 702, 702, 716, 716, 725, 740, 740, 763, 763, 767, 782], "ζ = 1/2": [94, 119, 123, 126, 129, 133, 139, 144, 146, 171, 207, 222, 242, 255, 281, 302, 305, 318, 339, 361, 365, 371, 375, 390, 398, 402, 467, 491, 492, 511, 518, 526, 531, 539, 580, 606, 624, 627, 645, 646, 654, 680, 689, 696, 698, 717, 719, 720, 738, 744, 746, 768, 769, 795]}, "(0, 0, ζ)": {"ζ = 0": [0, 0, 0, 76, 76, 130, 130, 148, 149, 149, 202, 208, 244, 245, 275, 275, 320, 320, 366, 378, 378, 388, 399, 399, 424, 450, 472, 472, 478, 478, 520, 520, 524, 524, 596, 596, 609, 609, 637, 637, 637, 652, 654, 654, 698, 705, 728, 735, 736, 736, 751, 751, 818, 824], "ζ = 1/4*": [26, 26, 55, 69, 69, 133, 133, 136, 146, 146, 201, 206, 245, 246, 280, 280, 312, 312, 368, 382, 382, 383, 397, 397, 430, 447, 473, 473, 478, 478, 521, 521, 524, 524, 597, 597, 607, 607, 639, 639, 639, 650, 651, 651, 699, 704, 728, 734, 738, 738, 749, 749, 819, 823], "ζ = 1/2": [50, 50, 50, 50, 102, 102, 141, 141, 141, 141, 203, 203, 246, 246, 295, 295, 295, 295, 375, 375, 390, 390, 390, 390, 440, 440, 476, 476, 476, 476, 523, 523, 523, 523, 601, 601, 601, 601, 644, 644, 645, 645, 645, 645, 702, 702, 731, 731, 744, 744, 744, 744, 821, 821]}}, "density_of_states": {"bin_width_cm-1": 50, "percent_of_modes": [0, 2, 12, 5, 6, 4, 5, 9, 4, 7, 8, 3, 8, 7, 13, 5, 1]}, "mean_frequency_cm-1": 450, "mean_frequency_by_element_cm-1": {"Zn": 143, "Si": 498, "Te": 267, "O": 524}, "debye_temperature_of_the_mean_frequency_K": 864, "widest_gap_cm-1": 30, "branch_groups": [{"branches": 18, "range_cm-1": [0, 325], "kinetic_energy_percent": {"O": 36, "Zn": 33, "Te": 24}}, {"branches": 8, "range_cm-1": [337, 450], "kinetic_energy_percent": {"O": 82, "Si": 10}}, {"branches": 8, "range_cm-1": [457, 550], "kinetic_energy_percent": {"O": 81, "Si": 13}}, {"branches": 20, "range_cm-1": [580, 824], "kinetic_energy_percent": {"O": 83, "Si": 14}}], "zero_point_energy_meV_per_atom": 83.8, "vibrational_free_energy_meV_per_atom": {"50 K": 84, "100 K": 83, "200 K": 76, "298 K": 64, "600 K": -5, "1000 K": -151}, "vibrational_entropy_J_per_K_mol_atoms": {"50 K": 0.7, "100 K": 3.2, "200 K": 9.1, "298 K": 14.8, "600 K": 28.7, "1000 K": 40.6}, "isochoric_heat_capacity_J_per_K_mol_atoms": {"50 K": 1.9, "100 K": 5.5, "200 K": 12.1, "298 K": 16.7, "600 K": 22.2, "1000 K": 23.9}, "isochoric_specific_heat_at_298_K_J_per_g_K": 0.475, "mean_on_site_force_constant_N_per_m": {"Zn": 92, "Si": 472, "Te": 822, "O": 291}, "rms_displacement_along_one_axis_at_298_K_Å": {"Zn": 0.083, "Si": 0.059, "Te": 0.054, "O": 0.068}, "rms_displacement_along_one_axis_at_0_K_Å": {"Zn": 0.044, "Si": 0.04, "Te": 0.028, "O": 0.05}, "rms_displacement_by_axis_at_298_K_Å": {"Zn": {"c": 0.081, "perpendicular to c": 0.084}, "Si": {"c": 0.066, "perpendicular to c": 0.056}, "Te": {"c": 0.062, "perpendicular to c": 0.049}, "O": {"c": 0.072, "perpendicular to c": 0.067}}}, "structure": {"cell": {"a": 4.864, "c": 8.991}, "sites": [["Zn", "2b", 0, 0, 0], ["Si", "2c", "1/3", "2/3", 0.25], ["Te", "2d", "2/3", "1/3", 0.25], ["O", "12i", 0.0201, 0.3719, 0.1376]], "relaxed_in": "r²SCAN", "starting_structure": "a calculated one from the Alexandria database"}, "ground_state": {"method": "r²SCAN", "program": "dft", "energy_above_hull_meV_per_atom": 62, "magnetic_order": "none"}, "notes_on_the_results": {"notes": ["The optical frequencies at Γ are without the shift of the longitudinal modes, which takes none above the highest.", "The zone's boundary is listed only where a wave doubles the cell. The softest mode there has 44% of its kinetic energy on Te, 32% on O and 15% on Zn, and moves the atoms mostly perpendicular to c."]}, "run_times": {"this_property": ["r²SCAN single point (18 atoms, 96 k-points): 12 s on 4 vCPUs (Intel Xeon).", "r²SCAN single point, 47 runs: from 8 s (18 atoms, 96 k-points) to 48 s (36 atoms, 48 k-points) on 16 vCPUs, summing to 16 min.", "r²SCAN DFPT permittivity and Born charges with their ground state (18 atoms, 75 k-points, further k-points of its own for the field's response): 22 s on 16 vCPUs (Intel Xeon).", "phonopy, phonon spectrum and thermal properties from given force constants (18 atoms): 7 s on 4 vCPUs (AMD EPYC).", "phonopy, phonon density of states from given force constants (18 atoms): 4 s on 4 vCPUs (AMD EPYC).", "phonopy, phonon dispersion from given force constants (18 atoms): 2 s on 4 vCPUs (AMD EPYC).", "Together these used 4.4 vCPU-hours."]}}